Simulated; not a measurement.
{"formula": "NaGeTaO5", "space_group": "C2/c", "property": "Seebeck coefficient against doping and temperature", "of": {"carriers": "holes"}, "method": {"name": "Boltzmann equation at a constant relaxation time, on r²SCAN's bands with spin–orbit coupling", "program": "The DFT code and BoltzTraP2 26.3.1", "known_error": "In our only tests with gaps over 1 eV in r²SCAN, on three oxides and TiCoSb, whose gaps reach 2.2 eV, it fell short of all 14 measured coefficients, typically by a third."}, "notes": ["BoltzTraP2 interpolated the bands from 222 k-points that symmetry leaves distinct, and misses further points near the edges by about 1 meV.", "Each mass is that of one parabolic band with as many holes and the same conductivity or Seebeck coefficient.", "The values without an axis are for grains of all orientations side by side. In so low a symmetry the axes are the conductivity's principal ones, which are found anew at each doping and temperature.", "While one sign of carrier conducts, the coefficient depends on how the relaxation time changes with energy, and not on its length. The second set of values has scattering in proportion to the density of states, which in doped crystals missed measurements by more, nearly always falling short, and sometimes had the wrong sign.", "Doping only moves the Fermi level in the static crystal's bands, which is crude at 10²¹ per cm³. Phonon drag and polarons are left out, and whether the crystal can be so doped or so heated isn't calculated.", "The remaining notes are on the crystal's structure and ground state.", "In a wide-gap oxide of Ti, V, Nb, Ta, Mo or W, the gap in r²SCAN is typically 0 to 15% below the measured edge of absorption, by our tests."], "caution": "Some of these results are doubtful; see the notes after them.", "values": {"net_doping_per_cm3": [1e+18, 1e+19, 1e+20, 1e+21], "seebeck_coefficient_microvolt_per_K": {"300 K": [757, 559, 361, 168], "600 K": [823, 625, 426, 230], "900 K": [860, 662, 464, 266]}, "seebeck_coefficient_with_scattering_by_density_of_states_microvolt_per_K": {"300 K": [722, 523, 325, 130], "600 K": [787, 589, 391, 195], "900 K": [829, 630, 432, 236]}, "seebeck_coefficient_by_axis_microvolt_per_K": {"best conducting": {"300 K": [745, 547, 349, 156], "600 K": [806, 608, 409, 212], "900 K": [843, 644, 446, 248]}, "second": {"300 K": [787, 588, 390, 196], "600 K": [856, 658, 459, 262], "900 K": [887, 688, 490, 292]}, "third": {"300 K": [759, 561, 362, 167], "600 K": [820, 621, 423, 226], "900 K": [858, 660, 462, 264]}}, "conductivity_over_relaxation_time_1e18_per_ohm_m_s": {"300 K": [0.0053, 0.053, 0.53, 5.2], "600 K": [0.0044, 0.044, 0.44, 4.3], "900 K": [0.0037, 0.037, 0.36, 3.5]}, "conductivity_over_relaxation_time_by_axis_1e18_per_ohm_m_s": {"best conducting": {"300 K": [0.0091, 0.091, 0.9, 8.6], "600 K": [0.0068, 0.068, 0.68, 6.3], "900 K": [0.0052, 0.052, 0.51, 4.9]}, "second": {"300 K": [0.0034, 0.034, 0.34, 3.7], "600 K": [0.0037, 0.037, 0.37, 3.8], "900 K": [0.0035, 0.035, 0.35, 3.5]}, "third": {"300 K": [0.0033, 0.033, 0.33, 3.3], "600 K": [0.0028, 0.028, 0.28, 2.7], "900 K": [0.0023, 0.023, 0.23, 2.2]}}, "fermi_level_below_the_valence_band_top_eV": {"300 K": [-0.17, -0.11, -0.05, 0.02], "600 K": [-0.39, -0.27, -0.15, -0.02], "900 K": [-0.63, -0.45, -0.27, -0.08]}, "conductivity_mass_in_electron_masses": {"300 K": [5.3, 5.3, 5.3, 5.4], "600 K": [6.3, 6.3, 6.4, 6.6], "900 K": [7.7, 7.7, 7.7, 8.0]}, "seebeck_mass_in_electron_masses": {"300 K": [7.7, 7.7, 7.6, 7.2], "600 K": [6.4, 6.4, 6.4, 6.2], "900 K": [5.7, 5.7, 5.7, 5.6]}, "highest_power_factor_over_relaxation_time_1e10_W_per_m_K2_s": {"300 K": 15, "600 K": 22, "900 K": 25}, "doping_at_that_power_factor_per_cm3": {"300 K": 1e+21, "600 K": 1e+21, "900 K": 1e+21}, "seebeck_coefficient_at_that_power_factor_microvolt_per_K": {"300 K": 168, "600 K": 230, "900 K": 266}, "gap_of_these_bands_eV": 4.03}, "structure": {"cell": {"a": 6.851, "b": 8.914, "c": 7.412, "beta": 114.89}, "sites": [["Na", "4e", 0, 0.3264, 0.25], ["Ge", "4e", 0, 0.6823, 0.25], ["Ta", "4a", 0, 0, 0], ["O", "4e", 0, 0.0665, 0.25], ["O", "8f", 0.0976, 0.2058, 0.6118], ["O", "8f", 0.1957, 0.4391, 0.911]], "relaxed_in": "r²SCAN", "starting_structure": "a measured one from the Crystallography Open Database"}, "ground_state": {"method": "r²SCAN", "program": "dft", "energy_above_hull_meV_per_atom": 0, "magnetic_order": "none"}, "notes_on_the_results": {"notes": ["The holes are so heavy that they may hop rather than move in bands, which the calculation assumes.", "The bands have a gap of 4.03 eV, against a gap of 4.06 eV without spin–orbit coupling.", "Within 0.3 eV of their top, the valence bands have maxima at Γ (one valley), at a point near k = (0.5, 0, −0.43) (2 valleys, 0.09 eV lower), at a point near k = (0.36, 0, −0.47) (2 valleys, 0.19 eV lower), at the zone-boundary point k = (0, 0, 0.5) (one valley, 0.20 eV lower) and further off at other points. Here k is in the reciprocal axes of the conventional cell. Valleys with a barrier of under 15 meV between them count as one.", "The highest power factor is sought among the dopings of 10¹⁷ to 10²¹ per cm³ that give the coefficient the carriers' own sign, and leave the Fermi level within 0.5 eV of the gap. At 300, 600 and 900 K it is still rising at one of those limits."]}, "run_times": {"this_property": ["r²SCAN+SOC single point with band energies, 3 runs (16 atoms, 48 k-points): from 16 s (bands at 40 k-points) to 36 s (bands at 151 k-points) on 16 vCPUs (AMD EPYC), summing to 73 s.", "BoltzTraP2, band interpolation and Boltzmann transport (16 atoms, 16 bands, 222 irreducible k-points): 9 s on 4 vCPUs (AMD EPYC).", "BoltzTraP2, band interpolation and search for valleys (16 atoms, 16 bands, 222 irreducible k-points): 4 s on 4 vCPUs (AMD EPYC).", "Together these used 20 vCPU-minutes."]}}